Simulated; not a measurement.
{"formula": "K2EuSiSe5", "space_group": "P2_1/c", "property": "relaxed structure and ground state", "method": {"name": "revPBE", "program": "dft", "in_general": "The crystal is relaxed with density functional theory in a plane-wave PAW code, using revPBE, a GGA functional, with spin. DFT starts from a learned potential's guess (PET-MAD or PET-OMat) where that lies near the starting structure, and from the starting structure too where the guess goes far. A few collinear magnetic orders are tried wherever a moment survives, and the relaxation keeps the starting symmetry unless such an order lowers it. All this is at 0 K, for perfectly ordered crystals, without zero-point energy, spin–orbit coupling, a Hubbard U or long-range dispersion forces."}, "notes": ["Eu's 4f electrons are in the valence. Functionals often place such levels poorly, and we haven't tested revPBE on them."], "caution": "Some of these results are doubtful; see the notes after them.", "structure": {"cell": {"a": 11.968, "b": 10.242, "c": 9.21, "beta": 91.06}, "sites": [["K", "4e", 0.0578, 0.191, 0.0511], ["K", "4e", 0.2041, 0.5537, 0.8802], ["Eu", "4e", 0.4826, 0.218, 0.1165], ["Si", "4e", 0.2559, 0.0291, 0.7981], ["Se", "4e", 0.0804, 0.4979, 0.2002], ["Se", "4e", 0.2481, 0.6242, 0.4884], ["Se", "4e", 0.2903, 0.2385, 0.8733], ["Se", "4e", 0.402, 0.5232, 0.1476], ["Se", "4e", 0.4138, 0.5716, 0.6579]], "relaxed_in": "revPBE", "starting_structure": "a measured one from the Crystallography Open Database", "before_relaxation": {"space_group": "P2_1/c", "cell": {"a": 11.669, "b": 9.844, "c": 8.917, "beta": 91.58}, "sites": [["K", "4e", 0.0602, 0.1973, 0.0443], ["K", "4e", 0.1959, 0.5581, 0.8718], ["Eu", "4e", 0.4838, 0.2337, 0.1029], ["Si", "4e", 0.2526, 0.0218, 0.7879], ["Se", "4e", 0.0742, 0.5159, 0.1947], ["Se", "4e", 0.2427, 0.622, 0.4944], ["Se", "4e", 0.2855, 0.2404, 0.8495], ["Se", "4e", 0.3977, 0.5405, 0.139], ["Se", "4e", 0.4063, 0.5638, 0.6556]]}}, "values": {"volume_Å3_per_atom": 31.35, "density_g_per_cm3": 3.84, "formation_energy_eV_per_atom": -1.056, "band_gap_eV": 0.21, "least_direct_gap_eV": 0.23, "magnetic_order": "ferromagnetic", "net_spin_moment_μB_per_formula_unit": 7.0, "largest_atomic_spin_moment_μB": 6.83}, "measured": ["Measured at 171 K: a = 11.669 Å, b = 9.844 Å, c = 8.917 Å and β = 91.58° (Evenson and Dorhout, Inorganic Chemistry, 2001; COD 4319632). The relaxed volume is 10.2% larger. In the measured cell, the relaxed fractional coordinates put every atom within 0.22 Å of its measured place."], "notes_on_the_results": {"notes": ["Relaxed K₂EuSiSe₅: space group P2_1/c, 36 atoms in the primitive cell, 31.35 Å³ per atom, 3.84 g/cm³", "Neighbours: K1 has 7 Se at 3.29 to 4.10 Å and 1 Si at 3.74 Å [1 more Se at 4.25 Å]. K2 has 7 Se at 3.27 to 3.73 Å. Eu has 9 Se at 3.10 to 3.87 Å [1 more Se at 4.63 Å]. Si has 4 Se (2 at 2.29, 1 at 2.31 and 1 at 2.36 Å) [SiSe₄ tetrahedron, angles 99 to 116°]. Se1 has 1 Si at 2.29 Å and 5 K at 3.37 to 3.78 Å. Se2 has 1 Si at 2.36 Å, 1 Se at 2.56 Å (Si–Se–Se 106°), 4 K at 3.48 to 4.00 Å and 1 Eu at 3.52 Å. Se3 has 1 Si at 2.29 Å, 2 Eu at 3.19 and 3.36 Å and 3 K (1 at 3.29, 1 at 3.39 and 1 at 4.10 Å). Se4 has 1 Si at 2.31 Å, 1 Se at 2.98 Å, 3 Eu (1 at 3.24, 1 at 3.28 and 1 at 3.87 Å) and 1 K at 3.40 Å. Se5 has 2 Se at 2.56 and 2.98 Å, 3 Eu (1 at 3.10, 1 at 3.21 and 1 at 3.22 Å) and 1 K at 3.27 Å.", "DFT ends in this structure both from the starting structure and from a learned potential's guess.", "Formation energy: −1.056 eV per atom, from bcc K (space group Im-3m), bcc Eu (space group Im-3m, antiferromagnetic in revPBE), Si (space group Fd-3m) and trigonal Se (space group P3_121).", "Magnetism: undecided, since the lowest states are too close to rank with confidence. One has opposed spins and no net moment, and the results here are for another, which is ferromagnetic, with a net moment of 7.00 μB per formula unit (μ₀M = 0.289 T). The moments within atomic spheres, whose radii are about 0.4 of each atom's shortest bond and so grow with it, are Eu 6.83 μB.", "This is the lowest state found from 13 collinear starts. On the structure relaxed from parallel spins, rougher runs with fewer k-points give the states these energies in meV per Eu, by the share of Eu–Eu pairs that are opposed: none at 4.65 Å, none at 4.98 Å and all at 11.97 Å, 0.0; parallel, 0; half at 4.65 Å, all at 4.98 Å and all at 11.97 Å, +0.2; half at 4.65 Å, all at 4.98 Å and none at 11.97 Å, +0.2; all at 4.65 Å, all at 4.98 Å and all at 11.97 Å, +0.3. With the full k-points, and relaxed only where that promised a gain, the best other state lies within 0.1 meV per Eu of it. The list leaves out further states, from +0.2 up.", "Band gap (revPBE): 0.21 eV, from the top of the valence bands at Γ in the majority spin to the bottom of the conduction bands at a point near k = (0.29, 0, 0.24) in the other. At their nearest, the two edges' k-points lie 0.23 Å⁻¹ apart. The least direct gap within one spin is 0.23 eV, at a point near k = (0.29, 0, 0.24). Here k is in the reciprocal axes of the conventional cell."]}, "run_times": {"this_calculation": ["The learned potential PET-OMat, first guess at the structure, which DFT may not use (36 atoms): 8 s on 4 vCPUs (Intel Xeon).", "revPBE single point, 24 runs (spin-polarised): from 11 s (36 atoms, 12 k-points, light settings) to 2.2 min (36 atoms, 36 k-points) on 16 vCPUs, summing to 14 min.", "revPBE relaxation, 3 runs (36 atoms, spin-polarised): from 2.5 min (24 k-points, 11 steps) to 3.5 min (12 k-points, 8 steps) on 16 vCPUs, summing to 8.8 min.", "revPBE single point with band energies, 3 runs (36 atoms, 36 k-points, spin-polarised): from 2.8 min (bands at 71 k-points) to 5.9 min (bands at 27 k-points) on 16 vCPUs (Intel Xeon), summing to 12 min.", "Together these used 9.3 vCPU-hours."]}}